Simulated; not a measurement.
{"formula": "Sr4PtZr3O12", "space_group": "P-1", "property": "band gap under pressure", "method": {"name": "r²SCAN, from cells of slightly less and more volume with the shape and atoms relaxed, at 0 K", "program": "dft", "known_error": "In our tests of r²SCAN on nine mostly stiff crystals without moments, the gap's dE/d ln V was on average 1.0 eV from the measured one and its dE/dP 7 meV per GPa, though a soft crystal's error per GPa can be many times that."}, "notes": ["The slopes leave out spin–orbit coupling, which can change them.", "The remaining notes are on the crystal's structure and ground state.", "In our tests on compounds of Rh, Ir, Pd, Pt or Au with oxygen or a halogen, the gap in r²SCAN was typically 30 to 50% narrower than HSE06's, which may itself be too wide."], "values": {"gap_slope_with_pressure_meV_per_GPa": 22.6, "gap_slope_with_log_volume_eV": -3.77, "least_direct_gap_slope_with_log_volume_eV": -3.81, "hydrostatic_bulk_modulus_GPa": 166}, "structure": {"cell": {"a": 5.745, "b": 5.752, "c": 8.155, "alpha": 90.06, "beta": 90.01, "gamma": 90.06}, "sites": [["Sr", "2i", 0.0016, 0.4746, 0.2431], ["Sr", "2i", 0.4957, 0.9778, 0.2435], ["Pt", "1a", 0, 0, 0], ["Zr", "1b", 0, 0, 0.5], ["Zr", "1e", 0.5, 0.5, 0], ["Zr", "1h", 0.5, 0.5, 0.5], ["O", "2i", 0.0609, 0.9885, 0.7547], ["O", "2i", 0.2017, 0.7021, 0.469], ["O", "2i", 0.2253, 0.7334, 0.0307], ["O", "2i", 0.2666, 0.2256, 0.0332], ["O", "2i", 0.2982, 0.2014, 0.4678], ["O", "2i", 0.437, 0.4852, 0.7509]], "relaxed_in": "r²SCAN", "starting_structure": "a guess, made by putting other elements into another crystal's structure, and relaxing or resizing it with learned potentials"}, "ground_state": {"method": "r²SCAN", "program": "dft", "energy_above_hull_meV_per_atom": 0, "band_gap_eV": 2.12, "band_gap_with_spin_orbit_eV": 2.05, "magnetic_order": "none"}, "notes_on_the_results": {"notes": ["With 2% less and more volume (steps of 0.02 in ln V), and the shape and atoms relaxed, the pressure changes by +3.47 and −3.19 GPa, which is a bulk modulus of 166 GPa. Each 1% of volume changes a by 0.31%, b by 0.36% and c by 0.33%, and the angles too.", "The r²SCAN gap changes by +76 meV when squeezed and by −75 meV when stretched, so dE/d ln V is −3.77 eV and dE/dP is 22.6 meV per GPa.", "The least direct gap changes by +77 meV when squeezed and by −76 meV when stretched, so its dE/d ln V is −3.81 eV and its dE/dP is 22.9 meV per GPa."]}, "run_times": {"this_property": ["r²SCAN relaxation in a fixed cell, 9 runs (20 atoms, 150 k-points): from 19 s (3 steps) to 41 s (5 steps) on 16 vCPUs (AMD EPYC), summing to 4.5 min.", "r²SCAN single point with band energies, 3 runs (20 atoms, 36 k-points, bands at 36 k-points): 10 to 14 s each on 16 vCPUs (AMD EPYC), summing to 37 s.", "Together these used 82 vCPU-minutes."]}}